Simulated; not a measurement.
{"formula": "ZrO2", "space_group": "Fm-3m", "property": "core-level shift in X-ray photoemission", "of": {"line": "Zr 3d", "reference": "zirconium, in space group 194"}, "method": {"name": "r²SCAN without spin–orbit coupling, with a core electron taken out of one atom in a supercell of 48 atoms, and the valence electrons relaxed (ΔSCF). Our own script subtracts the reference crystal's result", "program": "VASP 6.6.1, with our DFT code and pydefect 0.10.1 for a charged supercell's images", "known_error": "In our tests on 16 lines of oxides with a gap, 11 shifts were 0.4 to 1.5 eV above the measured ones, by 1.1 on average, and the others, which were Ti's and those of the narrow-gap Bi₂O₂Se, were up to 0.8 below them."}, "notes": ["The hole leaves the supercell charged. The screening part includes a correction of +0.48 eV for its periodic images, with the electrons' permittivity of 5.3 that our DFT code gives in r²SCAN.", "Counted from the valence band's top, as the known error's measurements of such crystals are too, a shift tells as much of that top as of the atom's charge. Counted from the Fermi level, as most spectra are, the line would lie higher by up to that top's real distance from the conduction band. The top is r²SCAN's, whose error differs between kinds of state, so a small shift between two crystals with unlike tops may be the functional's.", "A positive shift is a higher binding energy than the reference's. The initial-state part is from the level's depth in the ground state, and the screening part is positive where the hole is screened less well than in the reference. Satellites, vibrations and surfaces are left out.", "The level's depth is from the crystal's own cell, and the screening part from two runs of the supercell with the same settings, with the hole and without. There the hole's atom is a species of its own, and the others may have softer PAW files.", "The reference was calculated at its measured structure.", "The remaining notes are on the crystal's structure and ground state.", "A real form can lie above another if it is made at high pressure or temperature. DFT can also misrank two forms, as r²SCAN puts rutile above anatase, and hcp Co above bcc.", "The gap in r²SCAN is typically 20 to 30% too narrow, by our tests."], "values": {"binding_energy_from_the_valence_band_top_eV": 180.2, "binding_energy_shift_eV": 1.4, "initial_state_part_eV": -0.62, "screening_part_eV": 2.02, "counted_from": "the valence band's top", "reference_counted_from": "the Fermi level"}, "structure": {"cell": {"a": 5.089}, "sites": [["Zr", "4a", 0, 0, 0], ["O", "8c", 0.25, 0.25, 0.25]], "relaxed_in": "r²SCAN", "starting_structure": "a measured one from the Crystallography Open Database"}, "ground_state": {"method": "r²SCAN", "program": "our DFT code", "energy_above_hull_meV_per_atom": 56, "magnetic_order": "none"}, "notes_on_the_results": {"notes": ["The remaining notes are on the crystal's structure and ground state.", "The crystal lies 56 meV per atom above another structure of this formula, a measured one (COD 2300296) in space group P2_1/c."]}, "run_times": {"this_property": ["Our DFT code, r²SCAN DFPT permittivity and Born charges with their ground state (3 atoms, 7×7×7 k-mesh, further k-points of its own for the field's response): 7 s on 4 vCPUs (AMD EPYC).", "pydefect, image-charge correction: 2 s on 4 vCPUs (Intel Xeon).", "Its runs, timed or not, include those on its reference."]}}